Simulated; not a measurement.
{"formula": "SeS2", "space_group": "P1", "property": "core-level shift in X-ray photoemission", "of": {"line": "S 2p", "reference": "2H-TaS₂, in space group 194"}, "method": {"name": "r²SCAN without spin–orbit coupling, with a core electron taken out of one atom in a supercell of 36 atoms, and the valence electrons relaxed (ΔSCF). Our own script subtracts the reference crystal's result", "program": "VASP 6.6.1, with our DFT code and pydefect 0.10.1 for a charged supercell's images", "known_error": "In our tests on 31 lines of mostly covalent crystals with a gap and no oxygen or halogen, it missed the measured shifts by 0.3 eV on average, usually too high, and by about 0.9 in diamond, AlN and ZnS, while in ionic oxides most shifts were about 1 eV too high."}, "notes": ["The hole leaves the supercell charged. The screening part includes a correction of +0.40 eV for its periodic images, with the electrons' permittivity of 4.2 to 6.0 that our DFT code gives in r²SCAN.", "Counted from the valence band's top, as the known error's measurements of such crystals are too, a shift tells as much of that top as of the atom's charge. Counted from the Fermi level, as most spectra are, the line would lie higher by up to that top's real distance from the conduction band. The top is r²SCAN's, whose error differs between kinds of state, so a small shift between two crystals with unlike tops may be the functional's.", "The sites of S are numbered as the structure lists them, and a value without a site is the mean over its atoms.", "A positive shift is a higher binding energy than the reference's. The initial-state part is from the level's depth in the ground state, and the screening part is positive where the hole is screened less well than in the reference. Satellites, vibrations and surfaces are left out.", "The level's depth is from the crystal's own cell, and the screening part from two runs of the supercell with the same settings, with the hole and without. There the hole's atom is a species of its own, and the others may have softer PAW files.", "The reference was calculated at its measured structure.", "The remaining notes are on the crystal's structure and ground state.", "The gap in r²SCAN+rVV10 is typically 20 to 30% too narrow, by our tests."], "structure": {"cell": {"a": 4.532, "b": 6.285, "c": 6.257, "alpha": 78.89, "beta": 88.56, "gamma": 69.65}, "sites": [["Se", "1a", 0, 0, 0], ["Se", "1a", 0.0176, 0.0066, 0.3744], ["S", "1a", 0.1636, 0.3077, 0.3815], ["S", "1a", 0.5703, 0.2996, 0.8747], ["S", "1a", 0.7155, 0.5695, 0.7451], ["S", "1a", 0.752, 0.5701, 0.4123]], "relaxed_in": "r²SCAN+rVV10", "starting_structure": "a calculated one from the Alexandria database"}, "values": {"binding_energy_from_the_valence_band_top_eV": 162.5, "binding_energy_shift_eV": 1.69, "initial_state_part_eV": 1.03, "screening_part_eV": 0.66, "binding_energy_from_the_valence_band_top_by_site_eV": {"S1": 162.34, "S2": 162.47, "S3": 162.59, "S4": 162.59}, "binding_energy_shift_by_site_eV": {"S1": 1.53, "S2": 1.66, "S3": 1.78, "S4": 1.78}, "initial_state_part_by_site_eV": {"S1": 0.91, "S2": 1.0, "S3": 1.08, "S4": 1.11}, "screening_part_by_site_eV": {"S1": 0.62, "S2": 0.66, "S3": 0.7, "S4": 0.67}, "counted_from": "the valence band's top", "reference_counted_from": "the Fermi level"}, "ground_state": {"method": "r²SCAN+rVV10", "program": "our DFT code", "energy_above_hull_meV_per_atom": 45, "magnetic_order": "none"}, "run_times": {"this_property": ["Our DFT code, r²SCAN DFPT permittivity and Born charges with their ground state (6 atoms, 112 k-points, further k-points of its own for the field's response): 22 s on 16 vCPUs (AMD EPYC).", "pydefect, image-charge correction: 3 s on 4 vCPUs (AMD EPYC).", "Its runs, timed or not, include those on its reference."]}}